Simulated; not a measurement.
{"formula": "LiEuGdS3", "space_group": "C2/m", "property": "Bader charges", "method": {"name": "r²SCAN, with Bader's analysis of the density", "program": "our DFT code", "known_error": "In our tests on over 100 crystals, our DFT code's and VASP's mean charges of an element differed by 0.01 e in the median, and by about 0.3 e at most, in perchlorates, where our DFT code's match a calculation with all the electrons."}, "notes": ["Sites are numbered by element in the order of the structure's list, and are given only where an element's atoms differ by 0.05 e or more.", "A Bader charge is not an oxidation state: in a salt it's usually smaller, and in an alloy it also counts how the atoms share the space.", "Our own script averages the atoms' charges, and gives any maximum of the density on a bond between two like atoms of a non-metal or metalloid to those atoms.", "The remaining notes are on the crystal's structure and ground state.", "r²SCAN can make the volume of a compound of divalent Eu 5% too small.", "r²SCAN can choose the wrong magnetic order in a metal."], "caution": "Some of these results are doubtful; see the notes after them.", "values": {"mean_charges_e": null}, "structure": {"cell": {"a": 16.961, "b": 3.942, "c": 8.215, "beta": 104.27}, "sites": [["Li", "4i", -0.0014, 0, 0.6982], ["Eu", "4i", 0.3663, 0, 0.9338], ["Gd", "4i", 0.3337, 0, 0.4076], ["S", "2a", 0, 0, 0], ["S", "2d", 0, 0.5, 0.5], ["S", "4i", 0.166, 0, 0.3529], ["S", "4i", 0.176, 0, 0.8265]], "relaxed_in": "r²SCAN", "starting_structure": "a calculated one from the Open Quantum Materials Database"}, "ground_state": {"method": "r²SCAN", "program": "our DFT code", "energy_above_hull_meV_per_atom": 0, "magnetic_order": "antiferromagnetic", "kind_of_order_is_decided_in_this_method": false}, "notes_on_the_results": {"notes": ["A run for this analysis departs from the ground state's: the energy differs by over 25 meV per atom and a moment differs by 10.31 μB. So one of the two isn't converged, or they are in different states. For that reason its figures, which follow, don't count as the crystal's values.", "Bader charges, in e, as each element's mean: Li +0.90, Eu +1.60, Gd +1.82 and S −1.44.", "Where an element's atoms differ, their charges by site are: Eu +1.58 to +1.63, Gd +1.75 to +1.89, S1 −1.49, S2 −1.54, S3 −1.41 and S4 −1.40.", "The atoms' regions have mean volumes, in Å³, of: Li 3.8, Eu 19.8, Gd 16.5 and S 31.0.", "The remaining notes are on the crystal's structure and ground state.", "The magnetic order is undecided, since the lowest states are too close to rank with confidence.", "r²SCAN puts europium's filled 4f states too high, which often closes a gap. In that functional the crystal's electrons nearly fill whole bands, so the real one may well be a semiconductor."]}, "run_times": {"this_property": ["Our DFT code, r²SCAN single point with Bader charges, with its SCF unconverged (24 atoms, 196 k-points, spin-polarised): 28 min on 16 vCPUs (Intel Xeon).", "Our DFT code, r²SCAN single point with Bader charges (24 atoms, 196 k-points, spin-polarised): 3.5 h on 32 vCPUs (Intel Xeon).", "Together these used 119 vCPU-hours."]}}